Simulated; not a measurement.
{"fragment": "SiClCH2CHCH2", "formula": "SiC3H5Cl", "face": "δ-Ni₂Si(100)", "about": "Part of a network of reactions for the thermal atomic layer deposition of Ni2Si on itself. The slab was cut from the crystal at rev-vdW-DF2's lattice (a = 5.016, b = 3.715, c = 7.040 Å), and is 6.9 Å thick, with its lowest 44% of atoms held and Ni outermost. In rev-vdW-DF2 it had the lowest surface energy, by only 1 to 3%, of 57 endings of 9 low-index faces that aren't polar, each in its smallest cell, at chemical potentials midway between those of the film's equilibria with its two neighbouring solids. In rev-vdW-DF2's tests of this slab with Cl, CO and an adatom, a finer k-mesh than the energies' moved an energy of adsorption by up to 0.007 eV (0.5%), a wider cell (where the site was the same) by 0.009 eV (0.7%), and more held layers by 0.07 eV (5.0%), where the percentages are of those energies' mean size. The film is taken to be this form of the crystal, though it may grow in another, or be amorphous.", "method": "Plane-wave PAW DFT. rev-vdW-DF2 made the structures and vibrations, from starts that learned potentials proposed, and r²SCAN+rVV10, optB88-vdW and RPBE are single points on those structures. optB88-vdW is close kin to rev-vdW-DF2, so their agreement shows little, and RPBE has no dispersion, so it binds large fragments too weakly. A star marks what is adsorbed. Each fragment is alone in its cell on a clean face, where a film that grows is crowded and rough. Energies are electronic, with no zero-point energy unless they say so. The slab is Ni48Si24, with its lowest 32 atoms held, in a cell of 1.05 nm² by 22.5 Å, with a dipole correction. Its k-mesh is 2×2 shifted for structures and 3×3 for energies, which are extrapolated from a Gaussian smearing of 0.2 eV. Each energy had a search for lower electronic states. rev-vdW-DF2's also tested for a magnet, and the other methods have spin only where it found one. Free molecules and solids were relaxed in rev-vdW-DF2 too, in cells and meshes of their own, and each method has one cutoff for them and the slab. Atoms count as bonded within 1.22 times the sum of their covalent radii plus 0.1 Å, and hollows of different stacking aren't told apart. Wavenumbers are with the slab held still, so by the reduced mass the stretch of a bond to one of its atoms is too low, by up to about half where that atom is much the lighter.", "search": "The learned potential PET-MAD relaxed 112 starts, which were made by docking it at random sites. It then tried 96 changes to the lowest. Another learned potential relaxed 144 more starts. DFT relaxed 5 of the proposed structures.", "known_errors": ["Against 9 binding energies of H, O and small molecules on Ru, Rh and Ir, derived from measurements, the mean absolute error was 0.33 eV (29% of the mean size) in rev-vdW-DF2, 0.49 (43%) in r²SCAN+rVV10, 0.33 (29%) in optB88-vdW and 0.29 (25%) in RPBE. In rev-vdW-DF2, all of them were too strong. RPBE's error is mostly that of NH₃ and two alkanes, which it binds too weakly or not at all. In rev-vdW-DF2, 7 differences between them of over 0.2 eV (0.61 on average) were 25% off, and 100% had the right sign. So rev-vdW-DF2 missed our pass mark (0.2 eV and 25%, with differences under 50% off and 85% right in sign). Trends between faces are barely tested. No measured case had a halogen, a precursor or a large ligand, or was on Mo or a compound.", "A random 75 early fragments were searched again, about three times as hard and from another seed. In rev-vdW-DF2 that found a state over 0.1 eV lower (3% of a mean formation energy) in 6 of them, by at most 0.8 eV. The larger ones among them had had about 50 to 65 starts on PET-MAD, where later ones have 112."], "first_starts_that_became_something_else_on_PET-MAD": {"SiCH2CHCH2* + Cl*": 10, "cyclo[CH(CH2)CH2SiCl]*": 5, "CH2CHCH2* + SiCl*": 3}, "formation_energy_eV": {"reaction": "3 CH4(g) + SiH4(g) + HCl(g) → SiClCH2CHCH2* + 6 H2(g)", "rev-vdW-DF2": 0.06, "r²SCAN+rVV10": 0.16, "optB88-vdW": 0.17, "RPBE": 1.68, "range": "1.62 eV, 313% of their mean size (0.11 eV without RPBE)", "signs": "agree"}, "in_rev-vdW-DF2": {"bonded": "C to 1 Ni (×2); Si to 3 Ni and 1 Si; Cl to 1 Ni", "bonds_to_the_slab_Å": {"C1–Ni(s)": [2.04], "C4–Ni(s)": [2.12], "Si9–Ni(s)": [2.22, 2.43, 2.43], "Si9–Si(s)": [2.81], "Cl10–Ni(s)": [2.32]}, "own_bonds_Å": {"C1–C4": 1.42, "C4–C6": 1.51, "C6–Si9": 1.92, "Si9–Cl10": 2.21}, "bader_charge_e": 0.02, "bader_charges_e": {"C1": -0.14, "C4": -0.11, "C6": -0.63, "Si9": 1.39, "Cl10": -0.66}, "work_function_eV": {"clean": 4.95, "with_it": 4.56}, "d_band_centre_of_the_bonded_atoms_when_clean_eV": -1.55, "largest_move_of_a_slab_atom_Å": 0.62, "wavenumbers_cm-1": "79 92 99 144 172 188 219 253 338 373 402 428 669 680 745 881 897 933 1023 1112 1158 1200 1345 1370 1444 2909 2956 3008 3011 3094", "poses_and_their_eV_above_it_on_the_structures_mesh": [["C to 1 Ni (×2); Si to 3 Ni and 1 Si; Cl to 1 Ni", 0.0], ["C to 1 Ni (×2); Si to 2 Ni and 1 Si", 0.05], ["C to 1 Ni (×2); Si to 2 Ni and 1 Si", 0.08], ["C to 1 Ni (×2); Si to 2 Ni and 1 Si", 0.19], ["C to 1 Ni (×2); Si to 2 Ni and 1 Si; Cl to 1 Ni", 0.36]], "structure_Å": "C1 0.00 0.00 1.93; H2 0.24 -1.02 2.23; H3 -0.98 0.37 2.26; C4 1.06 0.93 1.77; H5 0.81 1.99 1.93; C6 2.50 0.57 2.05; H7 2.69 -0.50 1.86; H8 2.71 0.75 3.12; Si9 3.76 1.67 1.09; Cl10 5.57 1.50 2.35; Ni(s) 0.18 0.34 -0.08; Ni(s) 3.86 1.54 -1.34; Si(s) 1.62 2.01 -0.70; Ni(s) 5.89 1.04 0.09; Ni(s) 3.24 3.53 -0.01"}, "run_times": ["a search for a fragment's poses with the learned potential PET-MAD (82 atoms): 695 s on 16 vCPUs (AMD EPYC).", "relaxations with a learned potential, and not DFT (82 atoms): 9 s on one shared H100.", "rev-vdW-DF2 relaxation of a slab, 6 runs (72 to 82 atoms): 23 to 140 s each on 16 vCPUs (AMD EPYC, Intel Xeon).", "rev-vdW-DF2 single point on a slab, with a search for lower electronic states, 4 runs (72 to 82 atoms): 21 to 239 s each on 16 vCPUs (AMD EPYC).", "r²SCAN+rVV10 single point on a slab, with a search for lower electronic states, 2 runs (72 to 82 atoms): 89 to 177 s each on 16 vCPUs (AMD EPYC).", "optB88-vdW single point on a slab, with a search for lower electronic states, 2 runs (72 to 82 atoms): 32 to 59 s each on 16 vCPUs (AMD EPYC).", "RPBE single point on a slab, with a search for lower electronic states, 2 runs (72 to 82 atoms): 26 to 64 s each on 16 vCPUs (AMD EPYC, Intel Xeon).", "rev-vdW-DF2 force constants of an adsorbate by finite differences in the DFT code, 2 runs (82 atoms): 349 to 484 s each on 16 vCPUs (AMD EPYC)."]}